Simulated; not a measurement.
{"formula": "SrAu2Bi2", "space_group": "I4/mmm", "property": "relaxed structure and formation energy", "method": {"name": "r²SCAN+rVV10", "program": "dft"}, "notes": ["A learned potential took the relaxation's first steps, and DFT finished it. No distortion of lower symmetry was looked for, except any that an order of spins or orbitals brings, so the crystal may be unstable against one.", "The values with spin–orbit coupling rest on a further run, with no atom moved. All the others leave it out. In our tests on four compounds of Pb, formation energies lay 0.12 eV per atom below measured enthalpies on average without the coupling, and 0.03 below with it.", "The hull is built from a list of measured and predicted phases of these elements, in the same method. Most of those were relaxed by a learned potential and then loosely by DFT, which in a few left the potential's cell as it was.", "In our tests the cohesive energies of 22 transition metals missed by 0.4 eV per atom on average, and a compound carries its elements' errors in proportion.", "Without spin–orbit coupling, which lowers free atoms of Tl, Pb, Bi and Po, the cohesive energy is too high.", "The formation energy is relative to fcc Sr (ferromagnetic in r²SCAN+rVV10, unlike the real metal; the moments lower that metal by about 8 meV per Sr atom), fcc Au and rhombohedral Bi.", "Our list of phases has no other structure of this formula, so none was compared."], "structure": {"cell": {"a": 4.619, "c": 12.942}, "sites": [["Sr", "2a", 0, 0, 0], ["Au", "4e", 0, 0, 0.3986], ["Bi", "4d", 0, 0.5, 0.25]], "relaxed_in": "r²SCAN+rVV10", "before_relaxation": {"source": "a calculated one from the Alexandria database", "space_group": "I4/mmm", "cell": {"a": 4.676, "c": 13.229}, "sites": [["Sr", "2a", 0, 0, 0], ["Au", "4e", 0, 0, 0.3991], ["Bi", "4d", 0, 0.5, 0.25]]}}, "values": {"formation_energy_eV_per_atom": -0.447, "energy_above_hull_meV_per_atom": 63, "cohesive_energy_eV_per_atom": 3.38, "band_gap_eV": 0.0, "states_at_fermi_level_per_eV_per_atom": null, "unenhanced_sommerfeld_coefficient_mJ_per_K2_per_mol_of_atoms": null, "density_g_per_cm3": 10.82, "volume_Å3_per_atom": 27.61, "magnetic_order": "none", "formation_energy_with_spin_orbit_eV_per_atom": -0.427, "band_gap_with_spin_orbit_eV": 0.0, "states_at_fermi_level_with_spin_orbit_per_eV_per_atom": null, "dimensions_of_bonding": 3, "is_polar": false, "nearest_neighbours_Å": {"Au–Au": 2.62, "Au–Bi": 3.01, "Sr–Au": 3.52}, "neighbours": {"Sr": "8 Au at 3.52 Å and 8 Bi at 3.98 Å", "Au": "1 Au at 2.62 Å, 4 Bi at 3.01 Å and 4 Sr at 3.52 Å", "Bi": "4 Au at 3.01 Å, 4 Bi at 3.27 Å and 4 Sr at 3.98 Å [distorted cuboctahedron]"}, "lowest_mixture_of_other_formulas": [{"formula": "SrAuBi", "space_group": "P6_3/mmc", "share_of_atoms": 0.45, "formation_energy_eV_per_atom": -0.83}, {"formula": "SrAu5", "space_group": "P6/mmm", "share_of_atoms": 0.3, "formation_energy_eV_per_atom": -0.455, "structure_is_from": "the Materials Project"}, {"formula": "Bi", "share_of_atoms": 0.25}], "energy_above_that_mixture_meV_per_atom": 63}, "notes_on_the_results": {"notes": ["The relaxed crystal is itself among the listed phases, one from Alexandria.", "No lower state came from starting with parallel spins.", "No value is given for the states at the Fermi level or the Sommerfeld coefficient, since the k-mesh may be too coarse for them."], "on_the_method": {"known_error": "On compounds with a large volume per atom in our tests, it missed measured formation enthalpies by 0.06 eV per atom and volumes by 1.7% on average. Its competing phases and elements may have used any of our builds. Put on one zero, their energies agreed within 0.13 meV per atom in nine of ten, but about one magnetic run in fifty ended in another state."}}, "run_times": {"relaxation_and_ground_state": ["The learned potential PET-MAD, first guess at the structure, which DFT may not use (5 atoms): 13 s on 4 vCPUs (AMD EPYC).", "r²SCAN+rVV10 single point, 5 runs (5 atoms): from 6 s (75 k-points, spin-polarised) to 13 s (800 k-points) on 4 vCPUs (AMD EPYC), summing to 42 s.", "r²SCAN+rVV10 relaxation (5 atoms, 256 k-points, 5 steps): 11 s on 4 vCPUs (AMD EPYC).", "r²SCAN+rVV10 relaxation (5 atoms, 800 k-points, 4 steps): 7 s on 16 vCPUs (AMD EPYC).", "r²SCAN+rVV10 single point with band energies (5 atoms, 400 k-points, bands at 153 k-points): 20 s on 4 vCPUs (AMD EPYC).", "r²SCAN+rVV10 single point with density of states (5 atoms, 147 k-points, 1,176-point k-mesh for the density of states): 12 s on 4 vCPUs (AMD EPYC).", "r²SCAN+rVV10+SOC single point with density of states (5 atoms, 147 k-points, 1,176-point k-mesh for the density of states): 13 s on 16 vCPUs (AMD EPYC).", "Together these used 12 vCPU-minutes."]}}